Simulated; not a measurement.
{"formula": "NaHgAs", "space_group": "Fddd", "property": "effective masses", "method": {"name": "r²SCAN+rVV10 without spin–orbit coupling or phonons, as the bare bands' conductivity masses, averaged over each edge's carriers at 300 K", "program": "The DFT code and BoltzTraP2 26.3.1", "known_error": "In our tests against HSE06 with spin–orbit coupling, r²SCAN's mean masses were 8% off for the electrons of 12 semiconductors and 13% off for the holes of nine, which were mostly too light."}, "notes": ["A carrier's mass is the harmonic mean over directions.", "The distance to the next band is the least at one k-point, among the states within 0.1 eV of the edge.", "Spin–orbit coupling on its heavy atoms can change the masses markedly.", "Spin–orbit coupling splits a degenerate valence top, and can make the holes' density-of-states mass lighter.", "Coordinates of k are in the reciprocal axes of the conventional cell.", "The remaining notes are on the crystal's structure and ground state.", "Without spin–orbit coupling, a narrow gap in r²SCAN+rVV10 of a compound of Sb, Te, Hg or Tl can be too wide as well as too narrow."], "caution": "The crystal's structure or ground state is in some doubt; see the notes after the results.", "values": {"electron_mass_mₑ": 0.37, "electron_masses_by_direction_mₑ": {"along c": 0.32, "along b": 0.34, "along a": 0.47}, "electron_density_of_states_mass_mₑ": 0.36, "effective_density_of_conduction_states_at_300_K_per_cm3": 5.3e+18, "conduction_bottom_at": "Γ", "distance_to_the_next_conduction_band_eV": 0.18, "hole_mass_mₑ": 0.7, "hole_masses_by_direction_mₑ": {"along c": 0.49, "along a": 0.84, "along b": 0.92}, "hole_density_of_states_mass_mₑ": 1.1, "effective_density_of_valence_states_at_300_K_per_cm3": 2.9e+19, "valence_top_at": "zone-boundary point k = (0, 1, 0)", "distance_to_the_next_valence_band_eV": 0.0}, "structure": {"origin_choice": 2, "cell": {"a": 10.118, "b": 10.224, "c": 12.827}, "sites": [["Na", "16g", 0.125, 0.125, 0.488], ["Hg", "16c", 0, 0, 0], ["As", "16f", 0.125, 0.3921, 0.125]], "relaxed_in": "r²SCAN+rVV10", "starting_structure": "a calculated one from the Open Quantum Materials Database"}, "ground_state": {"method": "r²SCAN+rVV10", "program": "dft", "energy_above_hull_meV_per_atom": 20, "magnetic_order": "none"}, "notes_on_the_results": {"notes": ["Two bands meet at the valence top, to within 5 meV.", "The remaining notes are on the crystal's structure and ground state.", "Another structure of this formula, one built by analogy with a form of NaCdAs, in space group Pnma, lies 6 meV per atom below the crystal."]}, "run_times": {"this_property": ["r²SCAN+rVV10 single point with band energies, 6 runs (12 atoms, 75 k-points): from 6 s (bands at 46 k-points) to 19 s (bands at 320 k-points) on 16 vCPUs (AMD EPYC), summing to 73 s.", "r²SCAN+rVV10 single point with band energies (12 atoms, 75 k-points, bands at 1 k-point): 10 s on 4 vCPUs (AMD EPYC).", "BoltzTraP2, band interpolation and Boltzmann transport (12 atoms, 6 bands, 489 irreducible k-points): 17 s on 4 vCPUs (AMD EPYC).", "Together these used 21 vCPU-minutes."]}}